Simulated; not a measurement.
{"formula": "Sr2VWO6", "space_group": "C2/m", "property": "infrared spectrum", "method": {"name": "r²SCAN+U (U = 1 eV on V and 3 eV on W), from the harmonic vibrations at Γ and the Born charges, with those charges from Berry phases, and with the electronic permittivity in HSE06", "program": "dft", "known_error": "In our tests of r²SCAN on 200 measured infrared and Raman lines of 41 crystals, half of the frequencies were within 1.6% and nine in ten within 7%, soft ones worst, but no intensity was compared with a measurement; none of those tests was on a magnet."}, "notes": ["By symmetry, the optical modes are 6Ag + 6Bg, seen in Raman spectra alone; and 5Au + 10Bu, seen in infrared spectra alone.", "Only a few kinds of bond are examined in naming a mode's motion, so it may also stretch others.", "The magnetic order has less symmetry than the atoms, and the modes are averaged over its domains, so any splitting that it causes is left out.", "The lines are at their harmonic, transverse frequencies. Stability away from Γ wasn't calculated. Intensities are areas, averaged over directions and for a mole of the formula as it's written. A relative one has the largest as 100, and is null where symmetry forbids the line. Brackets give the direction of the field that is absorbed. Only the main shares of the kinetic energy are given.", "The values leave out spin–orbit coupling.", "The remaining notes are on the crystal's structure and ground state.", "The crystal's structure is within 0.1 Å of space group I4/m.", "The gap in r²SCAN+U may be too narrow, but a U on Mo or W can also open a gap in a crystal that is really a metal.", "The magnetic orders were compared without spin–orbit coupling, which is strong on W, and can change which is lowest.", "r²SCAN+U can choose the wrong magnetic order, or give one to a crystal that really has none.", "With a U, an order of the d orbitals can distort a crystal far more than it really does."], "caution": "Some of these results are doubtful; see the notes after them.", "values": {"infrared_active_lines": 15, "strongest_line_cm-1": 586, "its_intensity_km_per_mol": 2313, "total_intensity_km_per_mol": 12815, "highest_polar_longitudinal_frequency_cm-1": 775, "lines": [{"frequency_cm-1": 27, "symmetry": "Bg", "relative_intensity": null, "raman_active": true, "kinetic_energy": "O 95%"}, {"frequency_cm-1": 43, "symmetry": "Bg", "relative_intensity": null, "raman_active": true, "kinetic_energy": "O 95%"}, {"frequency_cm-1": 127, "symmetry": "Bu (⊥ b)", "relative_intensity": 12, "raman_active": false, "kinetic_energy": "Sr 65%, W 19%"}, {"frequency_cm-1": 132, "symmetry": "Bu (⊥ b)", "relative_intensity": 13, "raman_active": false, "kinetic_energy": "Sr 65%, W 19%"}, {"frequency_cm-1": 134, "symmetry": "Bg", "relative_intensity": null, "raman_active": true, "kinetic_energy": "Sr 95%"}, {"frequency_cm-1": 137, "symmetry": "Bg", "relative_intensity": null, "raman_active": true, "kinetic_energy": "Sr 95%"}, {"frequency_cm-1": 139, "symmetry": "Ag", "relative_intensity": null, "raman_active": true, "kinetic_energy": "Sr 63%, O 37%"}, {"frequency_cm-1": 144, "symmetry": "Ag", "relative_intensity": null, "raman_active": true, "kinetic_energy": "O 63%, Sr 37%"}, {"frequency_cm-1": 149, "symmetry": "Au (∥ b)", "relative_intensity": 10, "raman_active": false, "kinetic_energy": "Sr 65%, W 21%"}, {"frequency_cm-1": 271, "symmetry": "Bu (⊥ b)", "relative_intensity": 5, "raman_active": false, "kinetic_energy": "O 96%"}, {"frequency_cm-1": 290, "symmetry": "Bu (⊥ b)", "relative_intensity": 8, "raman_active": false, "kinetic_energy": "O 78%, W 16%"}, {"frequency_cm-1": 297, "symmetry": "Bu (⊥ b)", "relative_intensity": 31, "raman_active": false, "kinetic_energy": "O 48%, W 37%, V 15%"}, {"frequency_cm-1": 299, "symmetry": "Au (∥ b)", "relative_intensity": 17, "raman_active": false, "kinetic_energy": "O 49%, W 30%, V 21%"}, {"frequency_cm-1": 305, "symmetry": "Bu (⊥ b)", "relative_intensity": 8, "raman_active": false, "kinetic_energy": "O 61%, W 27%"}, {"frequency_cm-1": 321, "symmetry": "Au (∥ b)", "relative_intensity": 2, "raman_active": false, "kinetic_energy": "O 79%"}, {"frequency_cm-1": 336, "symmetry": "Bu (⊥ b)", "relative_intensity": 88, "raman_active": false, "kinetic_energy": "V 66%, O 34%"}, {"frequency_cm-1": 343, "symmetry": "Au (∥ b)", "relative_intensity": 77, "raman_active": false, "kinetic_energy": "V 54%, O 45%"}, {"frequency_cm-1": 357, "symmetry": "Bu (⊥ b)", "relative_intensity": 27, "raman_active": false, "kinetic_energy": "V 72%, O 28%"}, {"frequency_cm-1": 400, "symmetry": "Bg", "relative_intensity": null, "raman_active": true, "kinetic_energy": "O 100%"}, {"frequency_cm-1": 411, "symmetry": "Ag", "relative_intensity": null, "raman_active": true, "kinetic_energy": "O 100%"}, {"frequency_cm-1": 414, "symmetry": "Bg", "relative_intensity": null, "raman_active": true, "kinetic_energy": "O 100%"}, {"frequency_cm-1": 581, "symmetry": "Au (∥ b)", "relative_intensity": 77, "raman_active": false, "kinetic_energy": "O 98%", "motion": "stretches W–O and V–O"}, {"frequency_cm-1": 586, "symmetry": "Bu (⊥ b)", "relative_intensity": 100, "raman_active": false, "kinetic_energy": "O 97%", "motion": "stretches W–O and V–O"}, {"frequency_cm-1": 629, "symmetry": "Bu (⊥ b)", "relative_intensity": 81, "raman_active": false, "kinetic_energy": "O 96%", "motion": "stretches W–O and V–O"}, {"frequency_cm-1": 630, "symmetry": "Ag", "relative_intensity": null, "raman_active": true, "kinetic_energy": "O 100%", "motion": "stretches W–O and V–O"}, {"frequency_cm-1": 651, "symmetry": "Ag", "relative_intensity": null, "raman_active": true, "kinetic_energy": "O 100%", "motion": "stretches W–O and V–O"}, {"frequency_cm-1": 778, "symmetry": "Ag", "relative_intensity": null, "raman_active": true, "kinetic_energy": "O 100%", "motion": "stretches W–O and V–O"}]}, "structure": {"cell": {"a": 7.858, "b": 7.977, "c": 5.552, "beta": 134.95}, "sites": [["Sr", "4g", 0, 0.2488, 0], ["V", "2c", 0, 0, 0.5], ["W", "2d", 0, 0.5, 0.5], ["O", "4h", 0, 0.2497, 0.5], ["O", "4i", 0.2186, 0, 0.998], ["O", "4i", 0.2885, 0, 0.5591]], "relaxed_in": "r²SCAN+U (U = 1 eV on V and 3 eV on W)", "starting_structure": "a calculated one from the Alexandria database"}, "ground_state": {"method": "r²SCAN+U", "program": "dft", "energy_above_hull_meV_per_atom": 0, "magnetic_order": "antiferromagnetic"}, "notes_on_the_results": {"notes": ["Those differ slightly, which adds to the error of any difference between the runs, and can by itself fail a check.", "The field's k-mesh was a little too coarse. So HSE06's response is corrected by half of the change that PBEsol+U shows from that mesh to a converged one, since HSE06's electronic permittivity changed by about that share in our tests. Uncorrected, the mean electronic permittivity is 7.67. In our tests HSE06's electronic permittivity was 5% below the measured one in MnO, and 7 to 25% below PBEsol+U's in four oxides.", "The second strongest line, at 336 cm⁻¹, is 88% as strong as the strongest, so a small error could make them change places.", "The Born charges, as means over directions and each element's atoms, are 2.58 for Sr, 4.64 for V, 6.37 for W and −2.69 for O. A line's dipole needn't follow from the mean Born charges, since their principal values run from 2.29 to 6.99 for V, from 4.80 to 7.82 for W and from −5.03 to −1.57 for O.", "The lowest vibration at Γ, at 27 cm⁻¹, is too near zero to tell whether the crystal would distort.", "The remaining notes are on the crystal's structure and ground state.", "The crystal's relaxation began in space group P2_1/c with 20 atoms in the primitive cell, and ended within 0.03 Å of the higher symmetry of space group C2/m.", "The lowest calculated mixture of competing phases rests on the fitted energy of W, with which that metal's compounds are usually off by 0.1 eV for each of its atoms, and seldom by over 0.3. Alloys and other metal-rich compounds of W are left out in r²SCAN+U, and one of them might lower the mixture."]}, "run_times": {"this_property": ["r²SCAN+U finite-difference Γ-point phonons with their ground state (20 atoms, 96 k-points, spin-polarised): 9.3 min on 16 vCPUs (AMD EPYC).", "r²SCAN+U single point with Berry-phase polarisation, 31 runs (20 atoms, 245 k-points, spin-polarised): 23 s to 1.9 min each on 16 vCPUs, summing to 38 min.", "HSE06 single point (20 atoms, 36 k-points, spin-polarised): 47 min on 16 vCPUs (AMD EPYC).", "HSE06 DFPT permittivity and Born charges with their ground state (20 atoms, 36 k-points, spin-polarised): 85 min on 32 vCPUs (AMD EPYC).", "PBEsol+U single point, 4 runs (spin-polarised): from 10 s (40 atoms, 16 k-points) to 47 s (40 atoms, 90 k-points) on 16 vCPUs (AMD EPYC), summing to 94 s.", "PBEsol+U search for the lowest filling of the orbitals (40 atoms, 8 k-points, spin-polarised, light settings): 16 min on 4 vCPUs (AMD EPYC).", "PBEsol+U single point with band energies, 2 runs (20 atoms, 150 k-points, spin-polarised): 25 s (bands at 45 k-points) and 42 s (bands at 144 k-points) on 16 vCPUs (AMD EPYC).", "PBEsol+U DFPT permittivity and Born charges with their ground state (20 atoms, 36 k-points, spin-polarised): 2.3 min on 16 vCPUs (AMD EPYC).", "PBEsol+U DFPT permittivity and Born charges with their ground state (20 atoms, 96 k-points, further k-points of its own for the field's response, spin-polarised): 5.2 min on 16 vCPUs (AMD EPYC).", "Together these used 74 vCPU-hours."]}}